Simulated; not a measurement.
{"formula": "SnWF6", "space_group": "C2/c", "property": "electric field gradients and quadrupole couplings", "method": {"name": "r²SCAN+U (U = 3 eV on W)", "program": "dft", "known_error": "In our tests on 74 crystals, none a known magnet or with a U, 83 quadrupole couplings lay typically 10% from the measured ones, but small ones can be far off, and in four salts with nearly degenerate d orbitals Fe's Mössbauer splittings were mostly 1.6 to 3 times too large."}, "notes": ["The gradients are for atoms at rest. Vzz is the tensor's principal value of largest size. A site's number counts its element's sites in the structure's order.", "Spin–orbit coupling is left out, which can move the gradients at and beside Sn and W. In our tests it moved some heavy elements' by next to nothing, and Bi's in Bi₂Se₃ by over half.", "We haven't compared a gradient at W with measurement, so the known error doesn't cover it.", "The gradients are those of the magnetic state, whose order, uneven filling of the orbitals or slight distortion can give a site a gradient or an asymmetry that the structure's symmetry forbids. Where it makes a site's atoms differ, the largest is given.", "The remaining notes are on the crystal's structure and ground state.", "The gap in r²SCAN+U may be too narrow, but a U on Mo or W can also open a gap in a crystal that is really a metal.", "The magnetic orders were compared without spin–orbit coupling, which is strong on W, and can change which is lowest.", "r²SCAN+U can choose the wrong magnetic order, or give one to a crystal that really has none."], "caution": "Some of these results are doubtful; see the notes after them.", "structure": {"cell": {"a": 10.221, "b": 5.036, "c": 10.02, "beta": 102.92}, "sites": [["Sn", "4e", 0, 0.2476, 0.25], ["W", "4c", 0.25, 0.25, 0], ["F", "8f", 0.0831, 0.0836, 0.8761], ["F", "8f", 0.1438, 0.4317, 0.498], ["F", "8f", 0.1859, 0.1243, 0.1603]], "relaxed_in": "r²SCAN+U (U = 3 eV on W)", "starting_structure": "a calculated one from the Alexandria database"}, "values": {"sites": {"Sn": {"Vzz_1e21_V_per_m2": -15.7, "asymmetry": 0.26}, "W": {"Vzz_1e21_V_per_m2": 18.8, "asymmetry": 0.44}, "F1": {"Vzz_1e21_V_per_m2": 12.9, "asymmetry": 0.18, "Vzz_axis": "at 13° to its shortest bond (to W)"}, "F2": {"Vzz_1e21_V_per_m2": -7.1, "asymmetry": 0.99}, "F3": {"Vzz_1e21_V_per_m2": 9.2, "asymmetry": 0.73, "Vzz_axis": "at 16° to its shortest bond (to W)"}}}, "ground_state": {"method": "r²SCAN+U", "program": "dft", "energy_above_hull_meV_per_atom": 0, "magnetic_order": "ferromagnetic", "kind_of_order_is_decided_in_this_method": false}, "notes_on_the_results": {"notes": ["By Löwdin's projections, F1's p orbital along the axis of Vzz holds 1.75 electrons, and the two across it 1.94 each on average; F2's p orbital along the axis of Vzz holds 1.93 electrons, and the two across it 1.83 each on average; F3's p orbital along the axis of Vzz holds 1.77 electrons, and the two across it 1.91 each on average. These counts move charge from anions to cations, so they compare only between sites with like neighbours, and to about 0.03 electron. In our tests an imbalance of under 0.2 electron followed the gradient poorly.", "Where the asymmetry is near 1, Vzz's sign and axis say little.", "The remaining notes are on the crystal's structure and ground state.", "The magnetic order is undecided, since the lowest states are too close to rank with confidence.", "The gap depends on the order: in r²SCAN+U and on the same k-points, another state, with opposed spins and no net moment, has a gap that is 0.14 eV wider.", "The electrons with a U may settle in several states, and this is the lowest that a search found in this cell."]}, "run_times": {"this_property": ["r²SCAN+U single point with electric field gradients (16 atoms, 192 k-points, spin-polarised): 23 s on 16 vCPUs (AMD EPYC).", "r²SCAN+U single point (16 atoms, 192 k-points, spin-polarised): 26 s on 16 vCPUs (AMD EPYC).", "Together these used 13 vCPU-minutes."]}}